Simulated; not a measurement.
{"formula": "Zn3Ga", "space_group": "Pm-3m", "property": "Bader charges", "method": {"name": "r²SCAN, with Bader's analysis of the density", "program": "our DFT code", "known_error": "In our tests on over 100 crystals, our DFT code's and VASP's mean charges of an element differed by 0.01 e in the median, and by about 0.3 e at most, in perchlorates, where our DFT code's match a calculation with all the electrons."}, "notes": ["A Bader charge is not an oxidation state: in a salt it's usually smaller, and in an alloy it also counts how the atoms share the space.", "Our own script averages the atoms' charges, and gives any maximum of the density on a bond between two like atoms of a non-metal or metalloid to those atoms.", "Electrons between the atoms, as in an electride, count as an atom's unless the density has a maximum there."], "structure": {"cell": {"a": 3.921}, "sites": [["Zn", "3c", 0, 0.5, 0.5], ["Ga", "1a", 0, 0, 0]], "relaxed_in": "r²SCAN", "starting_structure": "a calculated one, made by putting other elements into a structure from the Materials Project or the Crystallography Open Database and relaxing it with the learned potential PET-OMat"}, "values": {"mean_charges_e": {"Zn": 0.04, "Ga": -0.12}, "mean_basin_volumes_Å3": {"Zn": 14.6, "Ga": 16.6}}, "ground_state": {"method": "r²SCAN", "program": "our DFT code", "energy_above_hull_meV_per_atom": 66, "magnetic_order": "none"}, "run_times": {"this_property": ["Our DFT code, r²SCAN single point with Bader charges (4 atoms, 3,456 k-points): 6 s on 4 vCPUs (AMD EPYC)."]}}